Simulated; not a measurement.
{"property": "hyperfine couplings of a paramagnetic defect, as ESR and ENDOR would see them", "host": "wurtzite GaN", "formula": "GaN", "defect": "In on a site of Ga next to Li on a site of Ga", "symbol": "In_Ga–Li_Ga", "charge": 0, "spin_S": "1", "method": "Every coupling is calculated by DFT, and not measured, in the plane-wave PAW program VASP 6.6.1 (a patched build), with the tensors as in Szász, Hornos, Marsman and Gali (Phys. Rev. B 88, 075202). Each is under its method's name: the screened hybrid HSE06; DD-PBE0, an unscreened hybrid with a share of 1/ε∞ = 0.184 of exact exchange (with ε∞ from r²SCAN in our DFT code); the meta-GGA r²SCAN; or the GGA PBEsol. With less exact exchange a trapped carrier tends to spread further. The cell has 156 sites, on r²SCAN's lattice from our DFT code, with the Γ point alone, a cutoff of 435 eV and the PAW files Ga_d_GW, In_d, Li_sv_GW and N. The starting structure and the spin came from an earlier search over sites, shapes and spins, in r²SCAN and HSE06 in our DFT code. HSE06 relaxed it at that spin, aiming at forces under 0.05 eV/Å. Each method was then made self-consistent at that one structure and spin, from HSE06's orbitals. To show the one k-point's error, which is probably smaller in the hybrids, PBEsol was also run on a 2×2×2 Monkhorst–Pack mesh. The contact term includes VASP's perturbative term for the core's polarisation at N, which VASP finds with a GGA's potential in every method. It leaves out the frozen core's polarisation at Ga and In. No zero-field splitting is given, since this method can't give one for spins on heavier atoms or on separate anions. The calculation is scalar-relativistic, with no spin–orbit coupling, and so has no g shift and no orbital term. It has no vibrations either. Nuclear spins, moments and abundances are from EasySpin's table, after Stone (IAEA INDC(NDS)-0658 and 0650).", "lab_check": "For nuclei other than transition-metal guests' own, the method passed its check against 73 measured couplings of 45 centres: HSE06's median error in a coupling's size was 7%, with 65 within 30%. DD-PBE0's was 7%, r²SCAN's 10% and PBEsol's 19%. HSE06's median error in 16 measured quadrupole couplings' sizes was 8%, and 58 of 71 centres had the point group of their source's model. Signs weren't checked, and many of the measured values were read from abstracts or from others' tables. Another 8 measured centres have no finished calculation.", "known_error": "In tests in HSE06 on a few centres, the largest coupling of the atom with the most spin changed by up to 7% in a cell twice as large (5 centres, in SiC, AlN, Si₃N₄ and HfO₂), by up to 3% with a higher cutoff and finer grids (9 centres), and by under 1% when relaxed further (10). In the first two of those tests, weaker couplings changed by up to 11% and 6%. All of those were at the Γ point. For five more centres in smaller cells of InGaZnO₄, In₂O₃ and ZnO, three of them at a mean-value point, the higher cutoff and finer grids changed none by over 4%. In narrower gaps the spin reaches further, and the errors are larger: for Se⁺ in Si, in PBEsol, 512 sites on a mesh changed the nearest Si's coupling by about 20%, and a weaker one by over a factor of two. Each PAW file was tested on a few small radicals or free ions, against all-electron X2C in PySCF in the same functional, with the coupling's operator by our own code. Each isotope below has VASP's error in a for the worst test with s-like spin, and for the worst with pure p or d spin, whose a comes from polarisation alone, where there was such a test. Those errors are percentages of the all-electron HSE06 value, and a positive one lies on the side away from zero. With p or d spin, much of r²SCAN's and PBEsol's difference from HSE06 in a is this error in the core's treatment, so b and the atoms' spins compare the functionals more fairly. The field gradients weren't tested in that way. Quadrupole couplings of B, Zn, Ga, Ge and In may be somewhat off. Searching 61 defects again, with three times the random moves, found a lower state at 7 of their 183 stable charges (4%).", "definitions": "Couplings are for H = S·A·I, with the state's whole spin S, and include the sign of the isotope's magnetic moment. The isotropic part a is the contact term. The axial part b is half of the dipolar principal value of largest size, so an axial tensor has a + 2b along its axis and a − b across it. At g = 2, 28.0 MHz splits a line by 1 mT. Vzz is the electric field gradient's principal value of largest size, and η is |Vxx − Vyy|/|Vzz|. In the methods other than HSE06, b and Vzz are from the principal values whose axes lie nearest to HSE06's. An atom's spin is the net spin, in electrons, of all the space that is nearer to it than to any other atom, so a vacancy's is shared among its neighbours. The parts by angular momentum are those within its PAW sphere, which misses much of a diffuse orbital and can take in some of a neighbour's. Places are in Å from the defect's middle. They and the axes are in the Cartesian frame of the primitive cell below. A small v is a vacancy.", "notes": ["The quadrupole coupling of Li may be somewhat too large. "], "structure_in_HSE06": {"in_words": "One Li lies on a 4-fold site of Ga, with 4 N at 1.91 to 2.26 Å. One In lies on a 4-fold site of Ga, with 4 N at 2.09 to 2.12 Å. Those two atoms are 3.06 Å apart.", "atoms_as_element_x_y_z_spin": ["Li 0.76 -0.50 1.23 0.06", "In -0.76 0.50 -1.23 0.00", "N -0.79 0.55 0.85 0.09", "N 0.84 -2.32 0.64 0.05", "N 0.95 -0.49 -1.99 0.02", "N -2.48 -0.47 -1.98 0.01", "N -0.77 2.48 -1.98 0.00", "N 0.81 -0.40 3.47 0.74", "N 2.60 0.62 0.58 0.75"]}, "spin_on_all_atoms_by_element": {"HSE06": {"Ga": -0.04, "In": 0.0, "Li": 0.06, "N": 1.98}, "DD-PBE0": {"Ga": -0.04, "In": 0.0, "Li": 0.05, "N": 1.98}, "r²SCAN": {"Ga": -0.05, "In": 0.0, "Li": 0.04, "N": 2.01}, "PBEsol": {"Ga": 0.0, "In": 0.0, "Li": 0.04, "N": 1.95}, "PBEsol on the mesh": {"Ga": 0.01, "In": 0.01, "Li": 0.04, "N": 1.94}}, "isotopes": {"¹¹⁵In": {"I": "9/2", "γ/2π_MHz/T": 9.386, "Q_barn": 0.77, "natural_abundance_percent": 95.71, "tests_on_radicals": {"with s-like spin": {"all_electron_a_in_HSE06_MHz": 3007, "VASP's_error_percent": {"HSE06": -3, "r²SCAN": 0, "PBEsol": 1}}, "with pure p spin": {"all_electron_a_in_HSE06_MHz": -489, "VASP's_error_percent": {"HSE06": -3, "r²SCAN": 2, "PBEsol": -2}}, "VASP's_error_in_b_in_HSE06_percent": 0}}, "⁷Li": {"I": "3/2", "γ/2π_MHz/T": 16.548, "Q_barn": -0.04, "natural_abundance_percent": 92.41, "tests_on_radicals": {"with s-like spin": {"all_electron_a_in_HSE06_MHz": 385, "VASP's_error_percent": {"HSE06": -5, "r²SCAN": -7, "PBEsol": -4}}}}, "⁶⁹Ga": {"I": "3/2", "γ/2π_MHz/T": 10.248, "Q_barn": 0.171, "natural_abundance_percent": 60.108, "tests_on_radicals": {"with s-like spin": {"all_electron_a_in_HSE06_MHz": 1783, "VASP's_error_percent": {"HSE06": -1, "r²SCAN": -3, "PBEsol": 0}}, "with pure p spin": {"all_electron_a_in_HSE06_MHz": -310, "VASP's_error_percent": {"HSE06": 22, "r²SCAN": 31, "PBEsol": 5}}, "VASP's_error_in_b_in_HSE06_percent": -2}}, "¹⁴N": {"I": "1", "γ/2π_MHz/T": 3.078, "Q_barn": 0.02044, "natural_abundance_percent": 99.632, "tests_on_radicals": {"with s-like spin": {"all_electron_a_in_HSE06_MHz": 127, "VASP's_error_percent": {"HSE06": 2, "r²SCAN": 13, "PBEsol": 5}}, "with pure p spin": {"all_electron_a_in_HSE06_MHz": 26.2, "VASP's_error_percent": {"HSE06": 6, "r²SCAN": 67, "PBEsol": 22}}, "VASP's_error_in_b_in_HSE06_percent": 3}}}, "about_the_shells": "No symmetry was imposed on the runs. The approximate point group has those of the crystal's operations that keep the nearby atoms within 0.07 Å (0.2 Å in a flexible network, if its bonds match), and the main spins and their couplings within 15%, in HSE06 or on a mesh if one was run. Spins and tensors are averaged over it, since the supercell and its k-point often have less symmetry than the defect. Where they split like nuclei by more than that, the group found is too low. A shell is the nuclei of one element that lie about as far from the defect's middle and whose principal values match within about 5% of the largest, by symmetry or by chance. Its values are their mean, and its place, neighbours and axis are those of one of them. Only the defect's own atoms, those with the most spin and the most strongly coupled are given, and none that lies nearly as close to the defect's image in the next cell. The values are for one frozen structure, whose spin can be gathered on fewer atoms than ESR finds. A real centre that hops or tunnels between like distortions shows their average, and one on another of the host's sites may differ.", "approximate_point_group": "C1", "shells": [{"nucleus": "¹¹⁵In", "count": 1, "role": "the defect's own", "place_Å": "-0.76 0.50 -1.23", "from_the_nearest_atom_with_the_most_spin_Å": 3.81, "neighbours": "4 N at 2.09 to 2.12 Å", "spin_on_each_atom": {"HSE06": 0.001, "DD-PBE0": 0.002, "r²SCAN": 0.002, "PBEsol": 0.004, "PBEsol on the mesh": 0.005}, "spin_in_its_sphere_in_HSE06": {"s": -0.001, "p": 0.002, "d": 0.002}, "isotropic_a_MHz": {"HSE06": -14.4, "DD-PBE0": -18.0, "r²SCAN": -25.9, "PBEsol": -23.6, "PBEsol on the mesh": -21.6}, "axial_b_MHz": {"HSE06": 1.9, "DD-PBE0": 2.37, "r²SCAN": 2.66, "PBEsol": 3.5, "PBEsol on the mesh": 3.59}, "principal_values_in_HSE06_MHz": [-16.4, -16.1, -10.6], "axis_of_b_in_HSE06": "-0.12 0.06 0.99", "quadrupole_coupling_eQVzz/h_MHz": {"HSE06": -81.7, "DD-PBE0": -76.2, "r²SCAN": -70.1, "PBEsol": -69.3, "PBEsol on the mesh": -64.2}, "η_in_HSE06": 0.41}, {"nucleus": "⁷Li", "count": 1, "role": "the defect's own", "place_Å": "0.76 -0.50 1.23", "from_the_nearest_atom_with_the_most_spin_Å": 2.26, "neighbours": "4 N at 1.91 to 2.26 Å", "spin_on_each_atom": {"HSE06": 0.058, "DD-PBE0": 0.053, "r²SCAN": 0.045, "PBEsol": 0.038, "PBEsol on the mesh": 0.044}, "spin_in_its_sphere_in_HSE06": {"s": -0.001, "p": 0.006}, "isotropic_a_MHz": {"HSE06": -6.6, "DD-PBE0": -7.89, "PBEsol": -5.29, "PBEsol on the mesh": -6.06}, "axial_b_MHz": {"HSE06": -1.5, "DD-PBE0": -1.35, "r²SCAN": -1.15, "PBEsol": -0.69, "PBEsol on the mesh": -0.75}, "principal_values_in_HSE06_MHz": [-9.6, -5.88, -4.31], "axis_of_b_in_HSE06": "-0.49 0.87 0.01", "quadrupole_coupling_eQVzz/h_MHz": {"HSE06": 0.4, "DD-PBE0": 0.37, "r²SCAN": 0.36, "PBEsol": 0.28, "PBEsol on the mesh": 0.29}, "η_in_HSE06": 0.38}, {"nucleus": "⁶⁹Ga", "count": 1, "place_Å": "2.39 2.41 1.31", "from_the_nearest_atom_with_the_most_spin_Å": 1.94, "neighbours": "4 N at 1.92 to 1.94 Å", "spin_on_each_atom": {"HSE06": -0.006, "DD-PBE0": -0.005, "r²SCAN": -0.006, "PBEsol": -0.001, "PBEsol on the mesh": -0.001}, "spin_in_its_sphere_in_HSE06": {"s": -0.006, "p": -0.01, "d": 0.01}, "isotropic_a_MHz": {"HSE06": -53.0, "DD-PBE0": -50.6, "r²SCAN": -51.9, "PBEsol": -35.5, "PBEsol on the mesh": -35.8}, "axial_b_MHz": {"HSE06": 0.78, "DD-PBE0": 0.92, "r²SCAN": 0.91, "PBEsol": 1.0, "PBEsol on the mesh": 1.1}, "principal_values_in_HSE06_MHz": [-54.2, -53.3, -51.4], "axis_of_b_in_HSE06": "0.23 0.97 0.07", "quadrupole_coupling_eQVzz/h_MHz": {"HSE06": 13.4, "DD-PBE0": 12.8, "r²SCAN": 11.5, "PBEsol": 9.79, "PBEsol on the mesh": 10.1}, "η_in_HSE06": 0.56}, {"nucleus": "⁶⁹Ga", "count": 1, "place_Å": "4.05 -0.46 1.31", "from_the_nearest_atom_with_the_most_spin_Å": 1.95, "neighbours": "4 N at 1.92 to 1.95 Å", "spin_on_each_atom": {"HSE06": -0.005, "DD-PBE0": -0.005, "r²SCAN": -0.006, "PBEsol": -0.001, "PBEsol on the mesh": -0.001}, "spin_in_its_sphere_in_HSE06": {"s": -0.006, "p": -0.01, "d": 0.01}, "isotropic_a_MHz": {"HSE06": -52.5, "DD-PBE0": -50.0, "r²SCAN": -50.9, "PBEsol": -34.6, "PBEsol on the mesh": -35.7}, "axial_b_MHz": {"HSE06": 0.82, "DD-PBE0": 0.96, "r²SCAN": 0.94, "PBEsol": 1.04, "PBEsol on the mesh": 1.16}, "principal_values_in_HSE06_MHz": [-53.8, -53.0, -50.9], "axis_of_b_in_HSE06": "0.96 -0.27 0.07", "quadrupole_coupling_eQVzz/h_MHz": {"HSE06": 13.5, "DD-PBE0": 12.8, "r²SCAN": 11.3, "PBEsol": 9.44, "PBEsol on the mesh": 10.0}, "η_in_HSE06": 0.55}, {"nucleus": "⁶⁹Ga", "count": 1, "place_Å": "2.46 0.55 3.89", "from_the_nearest_atom_with_the_most_spin_Å": 3.32, "neighbours": "4 N at 1.93 to 1.95 Å", "spin_on_each_atom": {"HSE06": -0.005, "DD-PBE0": -0.004, "r²SCAN": -0.006, "PBEsol": 0.0, "PBEsol on the mesh": 0.0}, "spin_in_its_sphere_in_HSE06": {"s": -0.006, "p": -0.009, "d": 0.009}, "isotropic_a_MHz": {"HSE06": -49.6, "DD-PBE0": -46.8, "r²SCAN": -48.1, "PBEsol": -34.4, "PBEsol on the mesh": -34.9}, "axial_b_MHz": {"HSE06": -0.69, "DD-PBE0": -0.79, "r²SCAN": -0.64, "PBEsol": -1.04, "PBEsol on the mesh": -1.1}, "principal_values_in_HSE06_MHz": [-51.0, -49.6, -48.3], "quadrupole_coupling_eQVzz/h_MHz": {"HSE06": 13.0, "DD-PBE0": 12.5, "r²SCAN": 11.6, "PBEsol": 10.1, "PBEsol on the mesh": 10.5}, "η_in_HSE06": 0.18}, {"nucleus": "⁶⁹Ga", "count": 1, "place_Å": "2.46 0.51 -1.37", "from_the_nearest_atom_with_the_most_spin_Å": 1.96, "neighbours": "4 N at 1.91 to 1.96 Å", "spin_on_each_atom": {"HSE06": -0.005, "DD-PBE0": -0.004, "r²SCAN": -0.005, "PBEsol": 0.001, "PBEsol on the mesh": 0.001}, "spin_in_its_sphere_in_HSE06": {"s": -0.005, "p": -0.011, "d": 0.01}, "isotropic_a_MHz": {"HSE06": -47.4, "DD-PBE0": -45.8, "r²SCAN": -48.0, "PBEsol": -33.9, "PBEsol on the mesh": -34.6}, "axial_b_MHz": {"HSE06": 1.14, "DD-PBE0": 1.16, "r²SCAN": 1.12, "PBEsol": 1.43, "PBEsol on the mesh": 1.41}, "principal_values_in_HSE06_MHz": [-49.1, -48.0, -45.1], "axis_of_b_in_HSE06": "0.61 0.42 0.68", "quadrupole_coupling_eQVzz/h_MHz": {"HSE06": 17.1, "DD-PBE0": 16.0, "r²SCAN": 14.0, "PBEsol": 11.2, "PBEsol on the mesh": 11.8}, "η_in_HSE06": 0.33}, {"nucleus": "¹⁴N", "count": 1, "place_Å": "0.81 -0.40 3.47", "from_the_nearest_atom_with_the_most_spin_Å": 3.55, "neighbours": "3 Ga at 1.94 to 1.95 Å and 1 Li at 2.24 Å", "spin_on_each_atom": {"HSE06": 0.743, "DD-PBE0": 0.697, "r²SCAN": 0.64, "PBEsol": 0.481, "PBEsol on the mesh": 0.517}, "spin_in_its_sphere_in_HSE06": {"s": 0.019, "p": 0.496}, "isotropic_a_MHz": {"HSE06": 13.4, "DD-PBE0": 11.9, "r²SCAN": 22.1, "PBEsol": 7.44, "PBEsol on the mesh": 7.98}, "core's_part_of_a_in_HSE06_MHz": -17.7, "axial_b_MHz": {"HSE06": 17.3, "DD-PBE0": 16.3, "r²SCAN": 15.1, "PBEsol": 10.6, "PBEsol on the mesh": 11.6}, "principal_values_in_HSE06_MHz": [48.1, -4.13, -3.64], "axis_of_b_in_HSE06": "0.05 -0.02 1.00", "quadrupole_coupling_eQVzz/h_MHz": {"HSE06": 4.12, "DD-PBE0": 3.7, "r²SCAN": 3.07, "PBEsol": 1.47, "PBEsol on the mesh": 1.87}, "η_in_HSE06": 0.05}, {"nucleus": "¹⁴N", "count": 1, "role": "the one with the most spin in HSE06", "place_Å": "2.60 0.62 0.58", "neighbours": "3 Ga at 1.94 to 1.96 Å and 1 Li at 2.26 Å", "spin_on_each_atom": {"HSE06": 0.754, "DD-PBE0": 0.705, "r²SCAN": 0.631, "PBEsol": 0.457, "PBEsol on the mesh": 0.492}, "spin_in_its_sphere_in_HSE06": {"s": 0.019, "p": 0.499}, "isotropic_a_MHz": {"HSE06": 12.9, "DD-PBE0": 11.4, "r²SCAN": 21.0, "PBEsol": 6.47, "PBEsol on the mesh": 6.99}, "core's_part_of_a_in_HSE06_MHz": -17.8, "axial_b_MHz": {"HSE06": 17.5, "DD-PBE0": 16.5, "r²SCAN": 14.9, "PBEsol": 10.2, "PBEsol on the mesh": 11.1}, "principal_values_in_HSE06_MHz": [48.0, -4.7, -4.41], "axis_of_b_in_HSE06": "0.83 0.48 -0.28", "quadrupole_coupling_eQVzz/h_MHz": {"HSE06": 4.28, "DD-PBE0": 3.85, "r²SCAN": 3.1, "PBEsol": 1.39, "PBEsol on the mesh": 1.76}, "η_in_HSE06": 0.03}], "agreement_between_methods": {"about": "Each is against HSE06. The overlap is 1 − Σ|s − s′|/Σ(|s| + |s′|) over all atoms, and is 1 where their spins are the same. The counts and the mean are over the shells above that have a principal value of 5 MHz or more in HSE06, and the mean is of the changes' sizes, in the principal value whose axis lies nearest to that of HSE06's largest.", "DD-PBE0": {"overlap_of_the_atoms'_spins": 0.95, "shells_with_the_same_sign_of_a": "8 of 8", "same_strongest_shell": true, "mean_change_in_the_largest_principal_value_percent": 8}, "r²SCAN": {"overlap_of_the_atoms'_spins": 0.88, "shells_with_the_same_sign_of_a": "7 of 7", "same_strongest_shell": true, "mean_change_in_the_largest_principal_value_percent": 14}, "PBEsol": {"overlap_of_the_atoms'_spins": 0.72, "shells_with_the_same_sign_of_a": "8 of 8", "same_strongest_shell": true, "mean_change_in_the_largest_principal_value_percent": 38}}, "host_crystal": {"space_group": "P6_3mc", "primitive_cell_Å": ["3.1839 0.0000 0.0000", "-1.5920 2.7574 0.0000", "0.0000 0.0000 5.1846"], "supercell_matrix": [[3, -1, 1], [-2, -3, 2], [1, -2, -2]], "nearest_image_Å": 12.6}, "run_times": ["a rough start in PBEsol or PBEsol+U, an HSE06 relaxation, and the couplings in HSE06 and then in the three other methods, and in PBEsol on a mesh, in VASP (156 atoms): 6,987 s on 32 vCPUs (Intel Xeon)."]}